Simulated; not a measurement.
{"formula": "MnGaSe3", "space_group": "Pnma", "property": "electric field gradients and quadrupole couplings", "method": {"name": "r²SCAN", "program": "dft", "known_error": "In our tests on 74 crystals, none a known magnet or with a U, 83 quadrupole couplings lay typically 10% from the measured ones, but small ones can be far off, and in four salts with nearly degenerate d orbitals Fe's Mössbauer splittings were mostly 1.6 to 3 times too large."}, "notes": ["The gradients are for atoms at rest. Vzz is the tensor's principal value of largest size. A coupling is the size of eQVzz/h, for the isotope's tabulated quadrupole moment Q (Stone, IAEA, INDC(NDS)-0833, 2021). A site's number counts its element's sites in the structure's order.", "The gradients are those of the magnetic state, whose order, uneven filling of the orbitals or slight distortion can give a site a gradient or an asymmetry that the structure's symmetry forbids. Where it makes a site's atoms differ, the largest is given. An NQR line leaves out the hyperfine field of that order, which would split it.", "The remaining notes are on the crystal's structure and ground state.", "Without a U, r²SCAN can turn an insulating sulfide or selenide with moments into a metal, as r²SCAN did GaV₄S₈ in our tests, though most such metals had no gap in HSE06 either.", "r²SCAN can give a metal moments that are too large, or that the real one lacks, and can choose the wrong order."], "caution": "Some of these results are doubtful; see the notes after them.", "structure": {"cell": {"a": 10.277, "b": 3.768, "c": 12.683}, "sites": [["Mn", "4c", 0.0983, 0.25, 0.1166], ["Ga", "4c", 0.2687, 0.25, 0.7976], ["Se", "4c", 0.0766, 0.25, 0.9063], ["Se", "4c", 0.0875, 0.25, 0.3247], ["Se", "4c", 0.2318, 0.25, 0.6102]], "relaxed_in": "r²SCAN", "starting_structure": "a calculated one from the Alexandria database"}, "values": {"sites": {"Mn": {"Vzz_1e21_V_per_m2": 0.87, "asymmetry": 0.4, "isotope": "55Mn", "quadrupole_coupling_size_MHz": 6.96, "highest_NQR_line_MHz": 2.03}, "Ga": {"Vzz_1e21_V_per_m2": -0.91, "asymmetry": 0.46, "Vzz_axis": "at 17° to its shortest bond (to Se)", "isotope": "69Ga", "quadrupole_coupling_size_MHz": 3.76, "highest_NQR_line_MHz": 1.95}, "Se1": {"Vzz_1e21_V_per_m2": 9.76, "asymmetry": 0.69}, "Se2": {"Vzz_1e21_V_per_m2": 10.2, "asymmetry": 0.73}, "Se3": {"Vzz_1e21_V_per_m2": -8.0, "asymmetry": 0.51}}}, "ground_state": {"method": "r²SCAN", "program": "dft", "energy_above_hull_meV_per_atom": 32, "magnetic_order": "ferromagnetic", "kind_of_order_is_decided_in_this_method": false}, "notes_on_the_results": {"notes": ["By Löwdin's projections, Ga's p orbital along the axis of Vzz holds 0.60 electrons, and the two across it 0.58 each on average. These counts move charge from anions to cations, so they compare only between sites with like neighbours, and to about 0.03 electron. In our tests an imbalance of under 0.2 electron followed the gradient poorly.", "At Mn, Se1, Se2 and Se3, a coarser mesh of k-points may change the gradient by up to a quarter, or by 0.04 × 10²¹ V/m² where it is small.", "The remaining notes are on the crystal's structure and ground state.", "Started from a learned potential's guess instead, DFT relaxes the crystal into another form, with space group Pnma and 25.40 Å³ per atom, which is 4 meV per atom lower."]}, "run_times": {"this_property": ["r²SCAN single point with electric field gradients, 2 runs (20 atoms, spin-polarised): 86 s (180 k-points) and 3.0 min (390 k-points) on 16 vCPUs (AMD EPYC).", "r²SCAN single point (20 atoms, 176 k-points, spin-polarised): 1.9 min on 16 vCPUs (AMD EPYC).", "Together these used 1.7 vCPU-hours."]}}